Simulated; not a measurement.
{"formula": "CuZn", "space_group": "C2/m", "property": "optical response and colour of a metal", "method": {"name": "r²SCAN", "program": "our DFT code", "known_error": "In our tests on 21 metals, its reflectance near 633 nm missed the measured one by 4 percentage points in the median, but by 19 to 28 in copper, TiN and AuAl₂, and in an earlier test by 38 in VN."}, "notes": ["The spectrum is that of independent particles, without local fields or spin–orbit coupling. The free electrons' damping isn't calculated, but taken as 0.1 eV. The transitions between bands are smeared by 0.1 eV, and their lifetimes, which would smooth peaks and dips, are left out.", "A reflectance is a flat surface's at normal incidence, and the colour is that of its mirror reflection in daylight. They and ε are means over polarisations. The film is free-standing and has that mean ε, and the sunlight is AM1.5G. The sphere is far smaller than the wavelength, and a value for a range is a mean over photon energy. The dip is the lowest clear local minimum from 390 to 750 nm, and its place is only rough.", "r²SCAN puts the filled d bands of Cu too high, so any transitions from them begin too low, in a true metal by some tenths of an eV.", "The lowest plasmon is taken as the first energy at which ε₁ rises through zero with an ε₂ under 2, or under 5 if that zero is sharp. The strongest peak of energy loss can lie far higher. Over 8 eV ε₁ often grazes zero, so the plasmon can be many eV wide, and another zero could have counted. Its energy hasn't been tested against measurement."], "caution": "The crystal's structure or ground state is in some doubt; see the notes after the results.", "values": {"unscreened_plasma_energy_of_free_electrons_eV": 9.14, "least_unscreened_plasma_energy_over_polarisations_eV": 8.95, "polarisation_of_plasmon_and_onset": "none, as they are those of the mean ε", "lowest_plasmon_eV": 12.65, "interband_onset_eV": null, "reflectance_percent": {"450 nm": 50, "550 nm": 67, "633 nm": 85, "650 nm": 86}, "permittivity_at_633_nm": {"ε1": -14, "ε2": 6.5}, "dip_in_reflectance": {"wavelength_nm": 420, "reflectance_percent": 49}, "interband_ε2": {"0.5 eV": 39, "0.75 eV": 13, "1 eV": 5.5, "1.25 eV": 4.3, "1.5 eV": 5.8, "2 eV": 5.5, "3 eV": 11, "5 eV": 5.5}, "plasmonic_quality_−ε1/ε2_at_633_nm": 2.1, "colour_CIELAB": {"L*": 86, "a*": 7, "b*": 16, "C*": 18}, "sunlight_absorbed_by_an_opaque_piece_percent": 20, "daylight_through_a_10_nm_film_percent": 42, "width_of_hyperbolic_range_eV": 0.0, "absorption_of_a_small_sphere_in_water_um2_per_um3": {"400 to 700 nm": 23, "700 to 1350 nm": 1.3}, "mean_interband_ε2_from_800_to_2500_nm": 10}, "structure": {"cell": {"a": 9.323, "b": 2.723, "c": 4.32, "beta": 114.43}, "sites": [["Cu", "4i", 0.128, 0, 0.3169], ["Zn", "4i", 0.3792, 0, 0.1869]], "relaxed_in": "r²SCAN", "starting_structure": "a calculated one from the Alexandria database"}, "ground_state": {"method": "r²SCAN", "program": "our DFT code", "energy_above_hull_meV_per_atom": 18, "magnetic_order": "none"}, "repeats": [{"of": "a metal's optical spectrum", "report": ["Where the record gives no value, any figure that this repeat has for it isn't a value either.", "Optical spectrum by independent particles, in VASP with r²SCAN, on the structure that r²SCAN relaxed in our DFT code, without local fields or spin–orbit coupling. It takes from our DFT code what the highest bands add to ε₁. The free electrons' damping isn't calculated, but taken as 0.1 eV. VASP smears the transitions by 0.25 eV, against 0.1 in our DFT code, so more of the lowest ones' absorption can show at 0.5 eV.", "The free electrons' plasma energy is 9.08 eV (9.3 nearly perpendicular to the bc plane, 9.0 along b and 8.9 at 6° from c). With the other transitions, the lowest plasmon lies at 12.84 eV, where the mean ε₁ rises through zero and ε₂, with the free electrons' part, is 1.2.", "The transitions between bands give a mean ε₂ of 47 at 0.5 eV, 7.2 at 1 eV, 6.0 at 2 eV, 11 at 3 eV and 5.8 at 5 eV. Up to 8 eV, it has a peak of 12 at 3.3 eV. It is already over 1 at 0.3 eV, the lowest energy that is looked at, so no onset is given. A clear window, in which it stays under 1 just above the plasmon, is looked for only where the plasmon lies under 5 eV.", "At 633 nm (1.96 eV) the mean ε is −14 + 7.0i, so that −ε₁/ε₂ is 2.0, and a flat surface reflects 83%, as a mean over polarisations. By axis, ε is −17 + 13i at 22° from c, −14 + 2.8i along b and −11 + 5.2i at 47° from a. With the polarisation, the reflectance runs from 76 to 91%, a contrast of 15 points.", "It reflects 49% at 450 nm, 68% at 550 nm and 85% at 650 nm, with a dip to 49% at 440 nm. In daylight that is a lightness L* of 86, with a* = 6 (red is positive and green negative) and b* = 18 (yellow is positive and blue negative), for a chroma of 19.", "An opaque piece absorbs 20% of sunlight (AM1.5G), and a free film 10 nm thick, with its ε averaged over directions, would pass 42% of daylight.", "A sphere of it in water, far smaller than the wavelength, has a cross-section for absorption, in μm² for each μm³, of 23 from 400 to 700 nm and 1.3 from 700 to 1350 nm, as means over photon energy. Between 0.5 and 5 eV its most prominent peak is at 2.36 eV, where it is 38 and ε is −3.8 + 3.6i for the polarisation that absorbs most. By 5 eV it has risen further, to 90. The sphere's plasmon needs ε₁ near −3.5 and a small ε₂.", "From 800 to 2500 nm the transitions between bands give a mean ε₂ of 13. Within that range their ε₂ is 47 at 0.5 eV, 15 at 0.75 eV, 7.2 at 1 eV, 6.0 at 1.25 eV and 6.6 at 1.5 eV.", "From 2.58 eV to 3.17 eV, ε₁ is negative for one polarisation and positive for another. But to count as hyperbolic it has to be larger in size than ε₂ in both, and no such range is 0.05 eV wide. Within that stretch it comes nearest at 2.78 eV, where ε is −6.0 + 8.2i at 30° from c and 1.5 + 9.2i along b.", "These values are from the mean of the spectra on several k-meshes, whose plasma energies are 9.0, 9.1 and 9.1 eV."]}], "notes_on_the_results": {"notes": ["The free electrons' plasma energy is 9.14 eV (9.3 at 13° from a, 9.1 along b and 8.9 at 12° from c). With the transitions between bands, the lowest plasmon lies at 12.65 eV, where the mean ε₁ rises through zero and ε₂, with the free electrons' part, is 1.2.", "Up to 8 eV, the mean ε₂ of the transitions between bands has a local peak of 12 at 3.2 eV. It is already over 1 at 0.3 eV, the lowest energy that is looked at, so no onset is given. A clear window, in which it stays under 1 just above the plasmon, is looked for only where the plasmon lies under 5 eV.", "At 633 nm, by axis, ε is −16 + 13i at 23° from c, −15 + 2.7i along b and −11 + 3.5i at 47° from a. Depending on the polarisation, the reflectance runs from 74 to 92%, a contrast of 18 points.", "Between 0.5 and 5 eV, a small sphere of it in water absorbs with its most prominent peak at 2.37 eV, where its cross-section for each volume is 41 μm² per μm³ and ε is −4.0 + 3.1i for the polarisation that absorbs most. By 5 eV that cross-section has risen further, to 93. The sphere's plasmon needs ε₁ near −3.5 and a small ε₂.", "From 2.57 eV to 3.13 eV, ε₁ is negative for one polarisation and positive for another. But to count as hyperbolic it has to be larger in size than ε₂ in both, and no such range is 0.05 eV wide. Within that stretch it comes nearest at 2.68 eV, where ε is −8.5 + 8.1i at 23° from c and 1.3 + 7.6i along b.", "The remaining notes are on the crystal's structure and ground state.", "Another structure of this formula, a measured one (COD 9008814) in space group Pm-3m, lies 16 meV per atom below the crystal."]}, "run_times": {"this_property": ["Our DFT code, r²SCAN single point with independent-particle optics (4 atoms, 1,296 k-points, 49 bands, k·p interpolation between the k-points): 1.8 min on 4 vCPUs (Intel Xeon)."]}}